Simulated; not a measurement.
{"formula": "Ir3In2Sn2", "space_group": "C2/m", "property": "optical response and colour of a metal", "method": {"name": "r²SCAN", "program": "dft", "known_error": "In our tests on 21 metals, its reflectance near 633 nm missed the measured one by 4 percentage points in the median, but by 19 to 28 in copper, TiN and AuAl₂, and in an earlier test by 38 in VN."}, "notes": ["The spectrum is that of independent particles, without local fields or spin–orbit coupling. The free electrons' damping isn't calculated, but taken as 0.1 eV. The transitions between bands are smeared by 0.1 eV, and their lifetimes, which would smooth peaks and dips, are left out.", "A reflectance is a flat surface's at normal incidence, and the colour is that of its mirror reflection in daylight. They and ε are means over polarisations. The film is free-standing and has that mean ε, and the sunlight is AM1.5G. The sphere is far smaller than the wavelength, and a value for a range is a mean over photon energy.", "The lowest plasmon is taken as the first energy at which ε₁ rises through zero with an ε₂ under 2, or under 5 if that zero is sharp. The strongest peak of energy loss can lie far higher. Over 8 eV ε₁ often grazes zero, so the plasmon can be many eV wide, and another zero could have counted. Its energy hasn't been tested against measurement."], "structure": {"cell": {"a": 12.616, "b": 4.229, "c": 5.516, "beta": 107.25}, "sites": [["Ir", "2a", 0, 0, 0], ["Ir", "4i", 0.2161, 0, 0.3474], ["In", "4i", 0.1773, 0, 0.8251], ["Sn", "4i", 0.4352, 0, 0.6864]], "relaxed_in": "r²SCAN", "starting_structure": "a calculated one from the Alexandria database"}, "values": {"unscreened_plasma_energy_of_free_electrons_eV": 4.07, "least_unscreened_plasma_energy_over_polarisations_eV": 2.7, "polarisation_of_plasmon_and_onset": "in the direction in which the crystal conducts best", "lowest_plasmon_eV": 14.19, "interband_onset_eV": null, "reflectance_percent": {"450 nm": 45, "550 nm": 49, "633 nm": 53, "650 nm": 54}, "permittivity_at_633_nm": {"ε1": -2.7, "ε2": 14}, "interband_ε2": {"0.5 eV": 67, "0.75 eV": 51, "1 eV": 36, "1.25 eV": 27, "1.5 eV": 20, "2 eV": 14, "3 eV": 11, "5 eV": 9.7}, "plasmonic_quality_−ε1/ε2_at_633_nm": 0.19, "colour_CIELAB": {"L*": 75, "a*": 2, "b*": 5, "C*": 5}, "sunlight_absorbed_by_an_opaque_piece_percent": 42, "daylight_through_a_10_nm_film_percent": 33, "width_of_hyperbolic_range_eV": 0.0, "absorption_of_a_small_sphere_in_water_um2_per_um3": {"400 to 700 nm": 19, "700 to 1350 nm": 5.7}, "mean_interband_ε2_from_800_to_2500_nm": 38}, "ground_state": {"method": "r²SCAN", "program": "dft", "energy_above_hull_meV_per_atom": 114, "magnetic_order": "none"}, "notes_on_the_results": {"notes": ["The free electrons' plasma energy is 4.07 eV (5.1 along b, 4.1 along c and 2.7 perpendicular to the bc plane). The plasmon is given for light polarised in the direction in which the crystal conducts best. That polarisation's ε₁ first rises through zero at 3.16 eV, but with an ε₂ of 9.1 that is too damped to count as a plasmon. The lowest zero that is sharp, or has little loss, is the plasmon at 14.19 eV.", "Up to 8 eV, the mean ε₂ of the transitions between bands has a local peak of 11 at 4.2 eV. For light polarised in the direction in which the crystal conducts best, the ε₂ of the transitions between bands is already over 1 at 0.3 eV, the lowest energy that is looked at, so no onset is given. A clear window, in which it stays under 1 just above the plasmon, is looked for only where the plasmon lies under 5 eV.", "At 633 nm, by axis, ε is −6.7 + 17i nearly perpendicular to the ab plane, −5.8 + 13i along b and 4.5 + 13i at 4° from a. Depending on the polarisation, the reflectance runs from 41 to 60%, a contrast of 19 points.", "The absorption of a small sphere of it in water has no strong, clear peak between 0.5 and 5 eV, but rises to 48 μm² per μm³ by 5 eV. The sphere's plasmon needs ε₁ near −3.5 and a small ε₂.", "From 1.57 eV to 3.31 eV, ε₁ is negative for one polarisation and positive for another, and that is the widest of several such stretches. But to count as hyperbolic it has to be larger in size than ε₂ in both, and no such range is 0.05 eV wide. Within that stretch it comes nearest at 2.01 eV, where ε is −6.1 + 16i nearly perpendicular to the ab plane and 4.7 + 12i at 4° from a."]}, "run_times": {"this_property": ["r²SCAN single point with independent-particle optics (7 atoms, 420 k-points, 210-point k-mesh for the optics, 110 bands, k·p interpolation between the k-points): 87 s on 4 vCPUs (AMD EPYC)."]}}